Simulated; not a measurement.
{"title": "Cl* + H* → HCl(g), at the two atoms of one dimer (Si–Cl and Si–H) on otherwise H-covered 3C-SiC(001)-2×1", "sort": "recombinative desorption", "process": "epitaxy on 3C-SiC from the vapour, or its doping, pretreatment or contamination", "equation": "Cl* + H* → HCl(g)", "surface": "H-covered 3C-SiC(001)-2×1: rows of dimers, eight to a cell, on the face that ends in Si. Each dangling bond bears H, except at the reacting site. The site is the two atoms of one dimer (Si and Si), of which the first bears Cl and the second H. In the equation, * marks a group on the surface.", "series": [{"series": "recombinative desorption, as the crystal changes (reaction: Cl* + H* → HCl(g); face: (001)-2×1; cover of the other sites: H; site: the two atoms of one dimer)", "what_changes": "the crystal", "here": "3C-SiC, at the two atoms of one dimer (Si–Cl and Si–H)"}, {"series": "recombinative desorption, as the reaction changes (crystal: 3C-SiC; face: (001)-2×1; cover of the other sites: H; site: the two atoms of one dimer)", "what_changes": "the reaction", "here": "Cl* + H* → HCl(g), at the two atoms of one dimer (Si–Cl and Si–H)"}], "method": {"slab": "The slab has 7 atomic layers, and was built at the bulk's r²SCAN+rVV10 lattice constants. Its lowest two layers are held, as is the underside's ending of H on dimers. The top's reconstruction and cover were chosen, and weren't tested against others. For this record DFT relaxed all but the 48 held atoms of the slab's 144 (Si₆₄C₄₈H₃₁Cl), in a periodic cell of 12.31 by 12.31 Å at 90° (1.52 nm²) that is 25 Å high.", "dft": "Plane-wave PAW DFT in our DFT code, with a cutoff of 510 eV (around which the plane waves fade out), a 2×2 mesh of k-points shifted from Γ by 0.5 and 0.5 of a step, Gaussian smearing of 0.02 eV and a dipole correction. Each gas is one molecule in a box, at the same cutoff. Structures were converged on r²SCAN+rVV10's own forces, to 0.03 eV/Å unless a doubt says otherwise, by our optimiser, in which a learned potential only chooses the next point. Each energy is then a single point with a search for lower electronic states, magnetic ones included. The values in HSE06-D3(BJ), rev-vdW-DF2 and RPBE are such single points on r²SCAN+rVV10's structures, and not those methods' own minima or saddles. RPBE has no dispersion term, so can put a state that dispersion binds, as it does a large adsorbed molecule, far too high.", "search": "Paths were searched with the potential PET-MAD (PET-MAD-S 1.6, learned from r²SCAN without spin), with D3(BJ) added. From 3 choices of reacting atoms it relaxed 95 poses with the bonds half made, tried to climb from 3 of them to saddles, and drove the bonds from 10 other starts, and found 6 paths, repeats included. 2 of the lowest paths were then tried in DFT. The record gives one that runs downhill from the gas if there is one, and otherwise the lowest, preferring those without side reactions. A lower path, or another reaction altogether, may exist.", "zero_point_terms": "They are harmonic, from the vibrations of 10 atoms at and around the reacting bonds, with all the others held. Each is for r²SCAN+rVV10's own states, and needn't suit a method whose value is between others.", "warnings": "The optimiser's points go through the program's interface for dynamics, which can warn of a trajectory's energy whenever the search jumps to an unrelated structure. A real change of electronic state at a given structure shows against its single point, and is then listed as a doubt."}, "known_errors": ["This sort of step missed our check against measurements. Against 6 measured barriers to the desorption of H₂ from Si, Ge and diamond, and of HCl and HBr from Ge, with zero-point terms added and the lowest of our mechanisms for each, r²SCAN+rVV10 was off by 0.33 eV on average (15% of their mean size), and too high in 4. On the same structures the error was 0.34 eV (15%) in HSE06-D3(BJ), 0.43 eV (19%) in rev-vdW-DF2, 0.49 eV (21%) in RPBE. Of 8 differences over 0.3 eV between those cases, r²SCAN+rVV10 had the right sign in 8, and was off by 0.63 eV (39%) on average. Most of the references rest on desorption peaks with an assumed prefactor, and are uncertain by about 15%. The largest misses, on diamond, are each for one mechanism. ", "In 94 random steps of this kind, a second search with two to four times the tries found a path more than 0.1 eV lower, or one with no barrier, in 6, where barriers averaged 1.0 eV. Six slower ones hadn't ended, and neither search can find a mechanism that wasn't among its routes.", "On our structures, mostly of non-metals, VASP's single points repeated 133 of r²SCAN+rVV10's barriers to 0.008 eV on average (1% of their mean size), and 159 reaction energies to 0.012 eV (1%). A finer k-mesh moved such values by under 0.01 eV on average (under 1%), and by 0.17 eV at most.", "Energies are electronic ones, extrapolated to no smearing, with no zero-point, thermal or entropy terms and no spin–orbit coupling. They hold for this slab and coverage, and the slab's size wasn't varied for this case."], "reacting_bonds": {"site_and_mechanism": "the two groups join and leave", "bonds_to_form": ["Cl144–H143"], "bonds_to_break": ["Si12–H143"], "pairs_that_the_search_drew_together": ["Si11–H143"], "bonds_free_to_break_or_stay": ["Si11–Cl144"]}, "outcome": "No saddle was found. The atoms were dragged into the product's bonding, and fell out of it when they were let go. So as far as it was followed, the step needs only the rise to the products apart. The rest of the way to the gas wasn't calculated.", "values": [{"quantity": "rise with no saddle", "definition": "The energy of the products apart less that of the surface before the step. r²SCAN+rVV10 found no saddle on the way. The other methods didn't test for one.", "eV": {"r²SCAN+rVV10": 3.99, "HSE06-D3(BJ)": 4.1, "rev-vdW-DF2": 3.63, "RPBE": 3.16}, "agreement": "The slab's 3 methods with dispersion span 0.47 eV, or 12% of r²SCAN+rVV10's value.", "zero_point_term_to_add_eV": {"r²SCAN+rVV10": -0.12}}, {"quantity": "reaction energy", "definition": "The energy of the products apart less that of the surface before the step. It's negative where the step releases energy. The surface after is the lowest of 3 relaxed forms.", "eV": {"r²SCAN+rVV10": 3.99, "HSE06-D3(BJ)": 4.1, "rev-vdW-DF2": 3.63, "RPBE": 3.16}, "agreement": "The slab's 3 methods with dispersion agree on the sign, and span 0.47 eV, or 12% of r²SCAN+rVV10's value. RPBE, without dispersion, has the same sign as r²SCAN+rVV10.", "zero_point_term_to_add_eV": {"r²SCAN+rVV10": -0.12}}], "notes": ["HSE06-D3(BJ)'s values are less sure, since the program warned of the surface after the step (dispersion reference change)."], "states": {"about": "All of these are r²SCAN+rVV10's, unless a key names another method. An atom's number is its place in the cell, and a bonded neighbour is any atom within about 1.3 times the sum of the covalent radii, which at a saddle can be a mere contact. Energies count from the surface before the step, with any arriving gas far away. Stiff vibrations are the harmonic ones above 1300 cm⁻¹, of the atoms around the reacting bonds alone. Bader's charges are left out where their basins were doubtful, and on a slab with covalent bonds between like atoms, where their signs can mislead. Löwdin's are on another scale, and are too positive by the electrons that their orbitals miss, as their mean shows. A slab's gap and edges are those of the whole thin slab at its k-points, surface states and underside included, so they aren't the material's own. Those points omit Γ, so they can overstate even the slab's gap, and serve only to compare states. Where a molecule has no bound empty level, its LUMO is a state of its box. The dipole is the whole cell's, and is positive where its positive end is on top.", "in_order": [{"state": "the surface before the step", "is": "a minimum", "energy_eV": 0.0, "lengths_Å": {"Cl144–H143": 3.76, "Si12–H143": 1.48, "Si11–H143": 3.3, "Si11–Cl144": 2.08}, "stiff_vibrations_per_cm": [2207], "bonded_neighbours_Å": {"Si11": "C23 1.88, C27 1.88, Cl144 2.08, Si12 2.35", "Si12": "H143 1.48, C28 1.88, C24 1.88, Si11 2.35", "H143": "Si12 1.48", "Cl144": "Si11 2.08"}, "loewdin_charges_e": {"Si11": 0.83, "Si12": 0.65, "H143": -0.07, "Cl144": -0.24, "mean of all atoms": 0.04}, "gap_eV": {"r²SCAN+rVV10": 2.5, "HSE06-D3(BJ)": 3.04}, "band_edges_from_the_vacuum_eV": {"r²SCAN+rVV10": {"highest_filled": -5.64, "lowest_empty": -3.14}, "HSE06-D3(BJ)": {"highest_filled": -5.97, "lowest_empty": -2.93}}, "dipole_e_Å": 0.02}, {"state": "the path's start", "is": "a minimum", "energy_eV": 0.0, "lengths_Å": {"Cl144–H143": 3.76, "Si12–H143": 1.48, "Si11–H143": 3.3, "Si11–Cl144": 2.08}}, {"state": "the path's end", "is": "no minimum, but the point to which the atoms were dragged", "energy_eV": 3.76, "lengths_Å": {"Cl144–H143": 1.28, "Si12–H143": 3.57, "Si11–H143": 3.85, "Si11–Cl144": 3.97}}, {"state": "the surface after the step", "is": "a minimum", "bonded_neighbours_Å": {"Si11": "C27 1.83, C23 1.83, Si12 2.37", "Si12": "C28 1.99, C24 1.99, Si11 2.37"}, "loewdin_charges_e": {"Si11": 0.81, "Si12": 0.19, "mean of all atoms": 0.04}, "gap_eV": {"r²SCAN+rVV10": 1.06, "HSE06-D3(BJ)": 1.6}, "band_edges_from_the_vacuum_eV": {"r²SCAN+rVV10": {"highest_filled": -4.86, "lowest_empty": -3.8}, "HSE06-D3(BJ)": {"highest_filled": -5.12, "lowest_empty": -3.51}}, "dipole_e_Å": 0.03}, {"state": "the leaving gas", "is": "a molecule of HCl", "lengths_Å": {"Cl144–H143": 1.28}, "stiff_vibrations_per_cm": [2972], "bonded_neighbours_Å": {"H143": "Cl144 1.28", "Cl144": "H143 1.28"}, "loewdin_charges_e": {"H143": 0.28, "Cl144": -0.19, "mean of all atoms": 0.05}, "homo_lumo_gap_eV": {"r²SCAN+rVV10": 7.77, "HSE06-D3(BJ)": 8.29}}]}, "structures": {"about": "Positions in Å of the reacting groups and the atoms that hold them, with the vacuum along +z. The slab is periodic in its plane, so two bonded atoms may be printed a cell apart. The minima and saddles are r²SCAN+rVV10's.", "the path's start": "Si11 6.56 6.16 13.77; Si12 8.91 6.16 13.77; C23 6.17 4.61 12.78; C24 9.22 4.60 12.75; C27 6.17 7.70 12.78; C28 9.22 7.71 12.75; H143 9.59 6.16 15.09; Cl144 5.88 6.16 15.73", "the surface after the step": "Si11 6.75 6.16 13.52; Si12 9.07 6.16 14.00; C23 6.16 4.60 12.76; C24 9.21 4.60 12.76; C27 6.16 7.71 12.76; C28 9.21 7.71 12.76"}, "run_times": ["relaxations with the learned potential PET-MAD and D3(BJ) (144 atoms): 33 s on 8 vCPUs (AMD EPYC).", "search for the step's paths with the learned potential PET-MAD and D3(BJ) (144 atoms): 4,841 s on 16 vCPUs (AMD EPYC).", "r²SCAN+rVV10 relaxation in our DFT code, with the learned potential PET-MAD choosing the steps, 4 runs (142 to 144 atoms): 65 to 159 s each on 16 vCPUs (AMD EPYC, Intel Xeon).", "r²SCAN+rVV10 single point in our DFT code, with a search for lower electronic states, 7 runs (142 to 144 atoms): 151 to 1,038 s each on 16 vCPUs (AMD EPYC, Intel Xeon, Intel Xeon 6975P-C).", "r²SCAN+rVV10 search for saddles and their ends in our DFT code, with the learned potential PET-MAD choosing the steps (144 atoms): 8,464 s on 16 vCPUs (Intel Xeon).", "r²SCAN+rVV10 relaxation of a molecule in our DFT code, with the learned potential PET-MAD choosing the steps (2 atoms): 13 s on 8 vCPUs (AMD EPYC).", "r²SCAN+rVV10 single point of a molecule in our DFT code, with a search for lower electronic states (2 atoms): 21 s on 8 vCPUs (AMD EPYC 9755).", "rev-vdW-DF2 single point of a molecule in our DFT code, with a search for lower electronic states (2 atoms): 13 s on 8 vCPUs (AMD EPYC).", "RPBE single point of a molecule in our DFT code, with a search for lower electronic states (2 atoms): 9 s on 8 vCPUs (AMD EPYC 9755).", "HSE06-D3(BJ) single point of a molecule in our DFT code, with a search for lower electronic states (2 atoms): 14 s on 8 vCPUs (AMD EPYC).", "rev-vdW-DF2 single point in our DFT code, with a search for lower electronic states, 2 runs (142 to 144 atoms): 122 to 136 s each on 16 vCPUs (AMD EPYC, Intel Xeon).", "RPBE single point in our DFT code, with a search for lower electronic states, 2 runs (142 to 144 atoms): 108 to 310 s each on 16 vCPUs (AMD EPYC 9755, Intel Xeon).", "HSE06-D3(BJ) single point in our DFT code, with a search for lower electronic states, 2 runs (142 to 144 atoms): 20 to 22 s each on one H100.", "r²SCAN+rVV10 force constants by finite differences in our DFT code, 2 runs (142 to 144 atoms): 1,337 to 1,460 s each on 16 vCPUs (Intel Xeon).", "r²SCAN+rVV10 force constants by finite differences in our DFT code (2 atoms): 33 s on 8 vCPUs (AMD EPYC 9755)."]}